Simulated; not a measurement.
{"formula": "C8H8Cl2CoN4S2", "space_group": "C2/c", "property": "effective masses", "method": {"name": "r²SCAN+rVV10 without spin–orbit coupling or phonons, as the bare bands' conductivity masses, averaged over each edge's carriers at 300 K", "program": "The DFT code and BoltzTraP2 26.3.1"}, "notes": ["A carrier's mass is the harmonic mean over directions.", "The distance to the next band is the least at one k-point, among the states within 0.1 eV of the edge.", "A density-of-states mass is that of one band with both spins which would hold as many carriers.", "The moments are held in their order, which a real crystal may have lost at 300 K. Another order, even of nearly the same energy, can halve or double a heavy mass.", "Values are capped at 50 mₑ. A heavier mass is only rough, and the interpolation's noise can make it far too light.", "Coordinates of k are in the reciprocal axes of the conventional cell.", "The remaining notes are on the crystal's structure and ground state.", "Without a U, the gap in r²SCAN+rVV10 of a compound with moments on an open d shell can be several times too narrow.", "r²SCAN+rVV10 can choose the wrong magnetic order, or give one to a crystal that really has none."], "caution": "Some of these results are doubtful; see the notes after them.", "values": {"electron_mass_mₑ": 4.1, "electron_masses_by_direction_mₑ": {"at 9° from c": 2.4, "along b": 4.7, "at 9° from the normal to the bc plane": 9.8}, "electron_density_of_states_mass_mₑ": 2.3, "effective_density_of_conduction_states_at_300_K_per_cm3": 8.7e+19, "conduction_bottom_at": "zone-boundary point k = (1, 0, 0)", "distance_to_the_next_conduction_band_of_its_spin_eV": 0.0, "distance_to_the_conduction_bottom_of_the_other_spin_eV": 0.27, "hole_mass_mₑ": 34, "hole_masses_by_direction_mₑ": {"at 3° from [101]": 14, "along b": "over 50", "at 3° from [10−1]": "over 50"}, "hole_density_of_states_mass_mₑ": 10, "effective_density_of_valence_states_at_300_K_per_cm3": 8.5e+20, "valence_top_at": "Γ", "distance_to_the_next_valence_band_of_its_spin_eV": 0.0, "distance_to_the_valence_top_of_the_other_spin_eV": 0.37}, "structure": {"cell": {"a": 12.446, "b": 8.075, "c": 13.728, "beta": 115.48}, "sites": [["Co", "4e", 0, 0.1344, 0.25], ["C", "8f", 0.0426, 0.2339, 0.9613], ["C", "8f", 0.0556, 0.3327, 0.5908], ["C", "8f", 0.0648, 0.1816, 0.0647], ["C", "8f", 0.095, 0.334, 0.4355], ["N", "8f", -0.0027, 0.2273, 0.1136], ["N", "8f", 0.1196, 0.3817, 0.5387], ["H", "8f", 0.0861, 0.3758, 0.6732], ["H", "8f", 0.0971, 0.1944, 0.9219], ["H", "8f", 0.1377, 0.0984, 0.11], ["H", "8f", 0.1962, 0.4496, 0.5814], ["S", "8f", 0.1716, 0.3998, 0.3685], ["Cl", "8f", 0.156, 0.0522, 0.7927]], "relaxed_in": "r²SCAN+rVV10", "starting_structure": "a measured one from the Crystallography Open Database"}, "ground_state": {"method": "r²SCAN+rVV10", "program": "dft", "energy_above_hull_meV_per_atom": 255, "magnetic_order": "ferromagnetic", "kind_of_order_is_decided_in_this_method": false}, "notes_on_the_results": {"notes": ["Holes, whose edge lies at Γ: 14.1 mₑ at 3° from [101], 97 along b and 130 at 3° from [10−1], with a harmonic mean of 33.8. Their density-of-states mass, that of one band with both spins which would hold as many carriers as all their valleys do, is 10.4 mₑ. At the edge's own wavevector, the next band of its spin lies 0.04 eV lower. Among the states within 0.1 eV of the edge, that vertical distance falls to zero. The other spin's edge lies about 0.37 eV lower.", "HSE06 puts the conduction bottom at zone-boundary point k = (0.5, 0.5, 0), so the electrons' masses may differ from these.", "HSE06 puts the valence top at zone-boundary point k = (1, 0, 0), so the holes' masses may differ from these.", "The gap of these bands, 1.71 eV, is well under HSE06's, 3.17, but HSE06 can overstate the gaps of such compounds, so either may be the nearer.", "The interpolation failed our checks on a uniform k-mesh of 96 points, so these masses are from one of 288, with any finer points near the band edges.", "The remaining notes are on the crystal's structure and ground state.", "The magnetic order is undecided, since the lowest states are too close to rank with confidence. The spins lie 7.2 Å or more apart and hardly couple, so they would be paramagnetic at all but the lowest temperatures.", "The gap depends on the order: in r²SCAN+rVV10 and on the same k-points, another state, with opposed spins and no net moment, has a gap that is 0.12 eV wider."], "on_the_method": {"known_error": "We have no test on magnets or on crystals of molecules or on bands as narrow as its electrons' and holes', whose masses depend strongly on the functional, and whose real carriers often hop as small polarons."}}, "run_times": {"this_property": ["r²SCAN+rVV10 single point with band energies, 13 runs (50 atoms, 72 k-points, spin-polarised): from 48 s (bands at 37 k-points) to 4.4 min (bands at 250 k-points) on 16 vCPUs (Intel Xeon), summing to 29 min.", "BoltzTraP2, band interpolation and Boltzmann transport (50 atoms, 17 bands, 198 irreducible k-points): 13 s on 4 vCPUs (Intel Xeon).", "BoltzTraP2, band interpolation and Boltzmann transport (50 atoms, 17 bands, 972 irreducible k-points): 53 s on 32 vCPUs (AMD EPYC).", "Together these used 8.3 vCPU-hours."]}}